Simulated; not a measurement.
{"material": "amorphous Zr₂Al₂O₇", "defect": "Sc in place of Al", "method": "These results are calculated by density functional theory, in the hybrid HSE06 unless a key names another functional. The film is modelled by 6 periodic cells, with no surface, which were chosen from 8 for a low energy and a wide gap. First the learned potential PET-MAD-S 1.6 quenched them from the melt at about 60 K/ps, with springs to keep hot anions from pairing. r²SCAN then aged each by keeping whichever of over 100 local disturbances lowered it, and r²SCAN+rVV10 relaxed it to zero stress. Plain r²SCAN then relaxed its atoms once more. Each site is a random Al atom of a cell. The film only relaxes about the defect, and isn't melted or annealed with it, so an impurity that was there during growth may be bonded otherwise. Our plane-wave PAW DFT code relaxed each charge at fixed volume and spin, first in r²SCAN (500 eV) from distorted starts and from the neighbouring charges' structures, and then in HSE06 (450 eV) from the best of those, at Γ. Spin–orbit coupling and zero-point motion are left out. Charged cells have Kumagai and Oba's correction, and vertical levels that of Gake et al., both in our own code, with the film's dielectric constants from perturbation theory in r²SCAN, at Γ in one to three of its cells.", "known_error": "In our tests, mostly on vacancies, H and main-group guests in oxides and nitrides, a site's thermodynamic level in HSE06 moved by 0.05 eV in VASP at the same structures (root mean square), by 0.2 in a cell four times as large, and by 0.2 with 60% more starts, which moved a mean of six sites by 0.1. Most hardly moved, and a few by 1 eV or more. Those starts moved HSE06's vertical levels by 0.4 eV, and formation energies in both HSE06 and r²SCAN by 0.2, apart from two sites in Si₃N₄. Where we compared them, HSE06's gaps of such cells lay from about 1.5 eV under measured ones (SiO₂ and AlN) to about 1 over (Nb₂O₅), so whether a level near an edge is in a real film's gap isn't settled.", "check_against_measurements": "In HSE06, eleven vertical levels in amorphous oxides were 0.9 eV from measured absorption, photoemission and detrapping energies (root mean square), which misses our bar of 0.6, though an absorption also has the attraction that these leave out. The error in a change was 1.2 eV, against 2.1 for predicting none. HSE06's thermodynamic levels in two silicate glasses failed against redox potentials in melts: under 80% of pairs were in order, and changes were worse than predicting none. A melt compensates each charge and these cells don't, and the errors follow the defect's charge, by about 1 eV for each unit.", "definitions": "A level is the Fermi level at which two relaxed charges are equal in energy, whatever barrier lies between them. A vertical level keeps the atoms of its first charge, and has no attraction between electron and hole. Each method's edges are its own highest filled and lowest empty levels of the same cell with nothing added. They can be tail states, and they and the film's own traps can lie on the miscoordinated atoms that a fast quench leaves. U is the level at which a charge gains an electron less that at which it loses one. It is given only at sites where every carrier is on or beside the defect, and the spin on the Sc changes in both steps with no bond between anions made or broken, so its mean needn't be the difference of the mean levels. A carrier counts as spread if under about half of it lies in a sphere of 15 atoms' volume. So small a cell can't hold a shallow, hydrogen-like state. A state with no unpaired electron is spin-restricted. Each method has its own state of each charge, which is the lowest that it found, except that one with a spread carrier has to be 0.7 eV lower to count, and one with a carrier trapped elsewhere 0.5 eV. Charges that weren't tried can be lower, as the film itself can trap further carriers. A bond is any contact within 0.45 Å of the covalent radii's sum that no third atom bridges at over 80°. Formation energies have the Fermi level at the method's own valence edge, and exchange atoms with hcp Sc and fcc Al. They leave out what the glass itself gained, where undoing the defect shows a gain. If the Sc held all the change, its formal valence would be the charge plus 3.", "charges_tried": ["+1", "0", "−1"], "sites": 6, "levels": [{"charges": "+1/0", "above_valence_edge_in_hse06_ev": {"mean": 0.81, "standard_deviation": 0.17, "sites": 6}, "below_conduction_edge_in_hse06_ev": {"mean": 4.46, "standard_deviation": 0.24, "sites": 6}, "above_valence_edge_by_site_in_hse06_ev": [0.91, 0.69, 1.01, 0.78, 0.54, 0.95], "above_valence_edge_where_all_carriers_are_on_or_beside_the_defect_in_hse06_ev": {"mean": 0.62, "standard_deviation": 0.11, "sites": 2}, "above_valence_edge_in_r2scan_ev": {"mean": 0.12, "standard_deviation": 0.11, "sites": 6}, "notes_on_hse06": ["At 4 of the 6 sites a carrier lies mainly on the film's atoms beyond the defect's first neighbours at charge +1, in a trap that the film has anyway or that the defect made.", "At 2 of the 6 sites the spin changes on the atoms beside the Sc, and hardly on the Sc itself."]}, {"charges": "0/−1", "above_valence_edge_in_hse06_ev": {"mean": 4.69, "standard_deviation": 0.18, "sites": 6}, "below_conduction_edge_in_hse06_ev": {"mean": 0.59, "standard_deviation": 0.12, "sites": 6}, "above_valence_edge_by_site_in_hse06_ev": [4.99, 4.72, 4.65, 4.56, 4.47, 4.74], "above_valence_edge_in_r2scan_ev": {"mean": 3.84, "standard_deviation": 0.14, "sites": 6}, "notes_on_hse06": ["At all 6 sites a carrier lies mainly on the film's atoms beyond the defect's first neighbours at charge −1, in a trap that the film has anyway or that the defect made."]}], "vertical_levels": [{"from_charge": "+1", "to_charge": "0", "above_valence_edge_in_hse06_ev": {"mean": 2.47, "standard_deviation": 0.27, "sites": 2}, "below_conduction_edge_in_hse06_ev": {"mean": 2.74, "standard_deviation": 0.6, "sites": 2}, "above_valence_edge_by_site_in_hse06_ev": [null, 2.28, null, null, 2.66, null], "notes_on_hse06": ["At 4 of the 6 sites there is no value, as a carrier lay away from the defect, the orbital nearest the gap wasn't the defect's, the changed state wasn't found on it, or a calculation failed. The mean leaves such sites out."]}], "states_in_hse06": [{"charge": "+1", "sites_by_where_its_carriers_lie": {"some trapped elsewhere in the film": 4, "on or beside the defect": 2}, "sites_where_it_is_the_lowest_of_the_charges_tried_somewhere_in_the_gap": 6, "sites_by_unpaired_electrons": {"1": 6}, "sites_by_element_with_most_spin": {"O": 6}, "the_guests_spin_and_bonds_are_of": "the 2 of these sites with no carrier elsewhere", "spin_on_the_added_Sc_where_the_state_has_unpaired_electrons": {"mean": -0.01, "standard_deviation": 0.0, "sites": 2}, "bonds_of_the_added_Sc": {"O": {"mean_number": 5.5, "mean_length_angstrom": 2.07}}, "formation_energy_in_r2scan_ev": {"mean": -0.9, "standard_deviation": 0.38, "sites": 6}}, {"charge": "0", "sites_where_it_is_the_lowest_of_the_charges_tried_somewhere_in_the_gap": 6, "sites_by_unpaired_electrons": {"0": 6}, "bonds_of_the_added_Sc": {"O": {"mean_number": 5.7, "mean_length_angstrom": 2.1}}, "formation_energy_in_r2scan_ev": {"mean": -0.78, "standard_deviation": 0.34, "sites": 6}}, {"charge": "−1", "sites_by_where_its_carriers_lie": {"some trapped elsewhere in the film": 6}, "sites_where_it_is_the_lowest_of_the_charges_tried_somewhere_in_the_gap": 6, "sites_by_unpaired_electrons": {"1": 6}, "sites_by_element_with_most_spin": {"Zr": 6}, "spin_on_the_added_Sc_where_the_state_has_unpaired_electrons": {"mean": 0.0, "standard_deviation": 0.0, "sites": 6}, "bonds_of_the_added_Sc": {"O": {"mean_number": 5.7, "mean_length_angstrom": 2.09}}, "formation_energy_in_r2scan_ev": {"mean": 3.06, "standard_deviation": 0.42, "sites": 6}}], "film": {"cells": 6, "atoms_in_a_cell": {"Al": 20, "O": 70, "Zr": 20}, "atoms_of_all_its_cells_by_number_of_bonds_in_r2scan": {"Al": {"4": 47, "5": 56, "6": 17}, "O": {"2": 7, "3": 295, "4": 111, "5": 7}, "Zr": {"5": 6, "6": 38, "7": 58, "8": 18}}, "density_in_r2scan_rvv10_g_per_cm3": 4.6, "static_dielectric_constant_in_r2scan": 15.85, "electronic_dielectric_constant_in_r2scan": 3.96, "gap_in_hse06_ev": 5.27, "gap_in_r2scan_ev": 4.08, "cells_found_to_trap_one_hole_stably_with_nothing_added_in_hse06": "6 of 6", "level_of_that_hole_above_valence_edge_in_hse06_ev": {"mean": 0.92, "standard_deviation": 0.11, "sites": 6}, "cells_found_to_trap_one_electron_stably_with_nothing_added_in_hse06": "6 of 6", "level_of_that_electron_above_valence_edge_in_hse06_ev": {"mean": 4.69, "standard_deviation": 0.18, "sites": 6}}, "run_times": ["a batch of r²SCAN relaxations in our DFT code, 74 runs (110 atoms): 10 to 499 s each on 16 vCPUs (AMD EPYC).", "a batch of HSE06 relaxations in our DFT code, 31 runs (110 atoms): 38 to 847 s each on 16 vCPUs (AMD EPYC, Intel Xeon).", "a batch of HSE06 single points in our DFT code, 2 runs (110 atoms): 37 to 39 s each on 16 vCPUs (AMD EPYC)."]}